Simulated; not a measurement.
{"formula": "SrAu2Se2", "space_group": "I4_1/amd", "property": "effective masses", "method": {"name": "r²SCAN+rVV10 without spin–orbit coupling or phonons, as the bare bands' conductivity masses, averaged over each edge's carriers at 300 K", "program": "The DFT code and BoltzTraP2 26.3.1", "known_error": "In our tests against HSE06 with spin–orbit coupling, r²SCAN's mean masses were 8% off for the electrons of 12 semiconductors and 13% off for the holes of nine, which were mostly too light."}, "notes": ["A carrier's mass is the harmonic mean over directions.", "The distance to the next band is the least at one k-point, among the states within 0.1 eV of the edge.", "Spin–orbit coupling on its heavy atoms can change the masses markedly.", "Spin–orbit coupling splits a degenerate valence top, and can make the holes' density-of-states mass lighter.", "Coordinates of k are in the reciprocal axes of the conventional cell.", "The remaining notes are on the crystal's structure and ground state.", "The gap in r²SCAN+rVV10 is typically 20 to 30% too narrow, by our tests.", "With spin–orbit coupling a gap in r²SCAN+rVV10 is usually too narrow, so it needn't be nearer the real one than the gap without."], "values": {"electron_mass_mₑ": 0.41, "electron_masses_by_direction_mₑ": {"in the ab plane": 0.6, "along c": 0.25}, "electron_density_of_states_mass_mₑ": 0.73, "effective_density_of_conduction_states_at_300_K_per_cm3": 1.6e+19, "conduction_bottom_at": "zone-boundary point k = (0, 0, 1)", "distance_to_the_next_conduction_band_eV": 0.0, "hole_mass_mₑ": 0.59, "hole_masses_by_direction_mₑ": {"in the ab plane": 0.43, "along c": 2.2}, "hole_density_of_states_mass_mₑ": 1.2, "effective_density_of_valence_states_at_300_K_per_cm3": 3.5e+19, "valence_top_at": "Γ", "distance_to_the_next_valence_band_eV": 0.0}, "structure": {"origin_choice": 2, "cell": {"a": 6.272, "c": 13.273}, "sites": [["Sr", "4a", 0, 0.75, 0.125], ["Au", "8d", 0, 0, 0.5], ["Se", "8e", 0, 0.25, 0.1098]], "relaxed_in": "r²SCAN+rVV10", "starting_structure": "a calculated one, made by putting other elements into a structure from the Materials Project or the Crystallography Open Database and relaxing it with the learned potential PET-OMat"}, "ground_state": {"method": "r²SCAN+rVV10", "program": "dft", "energy_above_hull_meV_per_atom": 64, "magnetic_order": "none"}, "notes_on_the_results": {"notes": ["Two bands meet at the conduction bottom.", "Two bands meet at the valence top."]}, "run_times": {"this_property": ["r²SCAN+rVV10 single point with band energies, 2 runs (10 atoms, 32 k-points): 7 s (bands at 1 k-point) and 12 s (bands at 27 k-points) on 4 vCPUs (AMD EPYC).", "r²SCAN+rVV10 single point with band energies, 5 runs (10 atoms, 32 k-points): from 12 s (bands at 96 k-points) to 19 s (bands at 320 k-points) on 16 vCPUs (AMD EPYC), summing to 78 s.", "BoltzTraP2, band interpolation and Boltzmann transport (10 atoms, 6 bands, 508 irreducible k-points): 10 s on 4 vCPUs (Intel Xeon).", "Together these used 23 vCPU-minutes."]}}